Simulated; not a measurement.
{"formula": "NiRh4ZnIn2", "space_group": "P4/mmm", "property": "relaxed structure and formation energy", "method": {"name": "r²SCAN", "program": "dft", "known_error": "On magnetic metals in our tests, it missed measured formation enthalpies by 0.08 eV per atom and volumes by 2% on average. Its competing phases and elements may have used any of our builds. Put on one zero, their energies agreed within 0.13 meV per atom in nine of ten, but about one magnetic run in fifty ended in another state."}, "notes": ["A learned potential took the relaxation's first steps, and DFT finished it. No distortion of lower symmetry was looked for, except any that an order of spins or orbitals brings, so the crystal may be unstable against one.", "The hull is built from a list of measured and predicted phases of these elements, in the same method. Most of those were relaxed by a learned potential and then loosely by DFT, which in a few left the potential's cell as it was.", "In our tests the cohesive energies of 22 transition metals missed by 0.4 eV per atom on average, and a compound carries its elements' errors in proportion.", "The states at the Fermi level are averaged over about 0.1 eV.", "A label such as In1 counts that element's sites, in the structure's order.", "Our list of phases has no other structure of this formula, so none was compared.", "r²SCAN can give a metal moments that are too large, or that the real one lacks, and can choose the wrong order."], "values": {"formation_energy_eV_per_atom": -0.348, "energy_above_hull_meV_per_atom": 40, "cohesive_energy_eV_per_atom": 4.43, "band_gap_eV": 0.0, "states_at_fermi_level_per_eV_per_atom": 0.4, "unenhanced_sommerfeld_coefficient_mJ_per_K2_per_mol_of_atoms": 0.95, "density_g_per_cm3": 10.79, "volume_Å3_per_atom": 14.72, "magnetic_order": "ferromagnetic", "kind_of_order_is_decided_in_this_method": true, "net_moment_μB_per_formula_unit": 2.28, "dimensions_of_bonding": 3, "is_polar": false, "nearest_neighbours_Å": {"Ni–Rh": 2.66, "Rh–In": 2.66, "Rh–Zn": 2.69}, "neighbours": {"Ni": "8 Rh at 2.66 Å and 6 In at 3.09 Å", "Rh": "2 Ni at 2.66 Å, 4 In (2 at 2.66 and 2 at 2.69 Å), 2 Zn at 2.69 Å and 6 Rh (1 at 3.05, 4 at 3.09 and 1 at 3.12 Å)", "Zn": "8 Rh at 2.69 Å and 6 In at 3.09 Å", "In1": "8 Rh at 2.69 Å, 2 Ni at 3.09 Å and 4 Zn at 3.09 Å", "In2": "8 Rh at 2.66 Å, 2 Zn at 3.09 Å and 4 Ni at 3.09 Å"}, "lowest_mixture_of_other_formulas": [{"formula": "Rh3ZnIn2", "space_group": "P4/mmm", "share_of_atoms": 0.75, "formation_energy_eV_per_atom": -0.516, "structure_is_from": "Alexandria"}, {"formula": "Ni4Rh", "space_group": "I4/m", "share_of_atoms": 0.156, "formation_energy_eV_per_atom": -0.002, "structure_is_from": "Alexandria"}, {"formula": "Rh", "share_of_atoms": 0.094}], "energy_above_that_mixture_meV_per_atom": 40}, "structure": {"cell": {"a": 4.368, "c": 6.172}, "sites": [["Ni", "1a", 0, 0, 0], ["Rh", "4i", 0, 0.5, 0.247], ["Zn", "1d", 0.5, 0.5, 0.5], ["In", "1b", 0, 0, 0.5], ["In", "1c", 0.5, 0.5, 0]], "relaxed_in": "r²SCAN", "before_relaxation": {"source": "a calculated one from the Open Quantum Materials Database", "space_group": "P4/mmm", "cell": {"a": 4.417, "c": 6.224}, "sites": [["Ni", "1a", 0, 0, 0], ["Rh", "4i", 0, 0.5, 0.2483], ["Zn", "1d", 0.5, 0.5, 0.5], ["In", "1b", 0, 0, 0.5], ["In", "1c", 0.5, 0.5, 0]]}}, "notes_on_the_results": {"notes": ["The formation energy is relative to ferromagnetic fcc Ni, fcc Rh, hcp Zn and tetragonal In."]}, "run_times": {"relaxation_and_ground_state": ["The learned potential PET-OMat, first guess at the structure, which DFT may not use (8 atoms): 8 s on 4 vCPUs (Intel Xeon).", "r²SCAN single point, 12 runs: from 11 s (8 atoms, 72 k-points, spin-polarised) to 35 s (8 atoms, 784 k-points, spin-polarised) on 4 vCPUs (AMD EPYC), summing to 4.2 min.", "r²SCAN single point, 5 runs (spin-polarised): from 17 s (16 atoms, 384 k-points) to 44 s (32 atoms, 196 k-points) on 16 vCPUs (AMD EPYC), summing to 2.1 min.", "r²SCAN relaxation, 2 runs (spin-polarised): 11 s (8 atoms, 288 k-points, 5 steps) and 43 s (32 atoms, 72 k-points, 4 steps) on 16 vCPUs (AMD EPYC).", "r²SCAN relaxation (32 atoms, 72 k-points, spin-polarised, 4 steps): 29 min on 16 vCPUs (AMD EPYC).", "r²SCAN single point, 2 runs (32 atoms, 196 k-points, spin-polarised): 4.1 to 5.2 min each on 32 vCPUs (AMD EPYC).", "r²SCAN single point (16 atoms, 384 k-points, spin-polarised): 79 s on 16 vCPUs (AMD EPYC).", "r²SCAN single point with band energies (8 atoms, 784 k-points, bands at 186 k-points, spin-polarised): 17 s on 16 vCPUs (AMD EPYC).", "Together these used 14 vCPU-hours."]}}